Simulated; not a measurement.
{"formula": "TaON", "space_group": "P2_1/c", "property": "point defect", "of": {"defect": "N on O's site"}, "method": {"name": "DD-RSH-CAM supercell at one k-point, with the atoms relaxed from where r²SCAN left them after a search in PBEsol, and corrected for its size, with r²SCAN's changes of energy in a larger supercell of 192 atoms", "program": "VASP 6.6.1, with our DFT code for the band gap and the permittivities, and pydefect 0.10.1 for the correction", "known_error": "This sort of defect wasn't checked systematically, but donors' levels deeper than 0.1 eV were 0.4 eV from measured ones on average, and anion vacancies' 0.2 eV; those tests had no larger supercell and no relaxation in the hybrid."}, "notes": ["Charges from +3 to −1 were calculated, in a supercell of 96 atoms whose images lie 10.4 Å apart. There, at one mean-value k-point, away from Γ, VASP relaxed 36 defect structures with PBEsol, and then, with r²SCAN, the best at each charge that the defect held. A relaxation stops, often at its first step in the second functional, once it is predicted to gain under 4 meV more in the first or 8 meV in the second, and that gain is counted. One that runs out of steps may have up to 50 meV left. The size correction (after Kumagai and Oba) uses a static permittivity of 19 to 33 by axis.", "The remaining notes are on the crystal's structure and ground state.", "The gap in r²SCAN is typically 20 to 30% too narrow, by our tests."], "caution": "Some of these results are doubtful; see the notes after them.", "structure": {"cell": {"a": 4.972, "b": 5.035, "c": 5.186, "beta": 99.64}, "sites": [["Ta", "4e", 0.207, 0.0453, 0.2839], ["O", "4e", 0.4378, 0.1742, 0.653], ["N", "4e", 0.0557, 0.744, 0.5211]], "relaxed_in": "r²SCAN", "starting_structure": "a measured one from the Crystallography Open Database"}, "values": {"host_band_gap_eV": 3.39, "stable_charges": [3, -1], "further_charges_may_be_stable": true, "transition_levels": [{"charges": "+3/-1", "above_valence_band_eV": 1.22, "below_conduction_band_eV": 2.16}]}, "ground_state": {"method": "r²SCAN", "program": "our DFT code", "energy_above_hull_meV_per_atom": 0, "magnetic_order": "none"}, "notes_on_the_results": {"notes": ["VASP then relaxed the perfect cell and six of the defect's structures in DD-RSH-CAM, on the same lattice. The perfect cell's atoms moved by up to 0.02 Å, which gained 0.07 eV, and the defect's structures were given the same moves beforehand. The valence-band top is the perfect cell's highest level, moved by r²SCAN's step from its k-point to the true top. The gap of 3.39 eV is DD-RSH-CAM's by our DFT code on r²SCAN's structure, plus the 0.04 eV by which relaxing widened it at the cell's k-point. These values leave out spin–orbit coupling, which hardly changes the ground state's gap. DD-RSH-CAM's share of exact exchange falls from 100% at short range to 13% at long range, which is the inverse of the crystal's electronic permittivity, and is half way between at 0.3 Å. Where a band edge is made of d levels whose shell isn't full, DD-RSH-CAM's gap can be far too wide: by 1 to 3 eV in the monoxides from MnO to NiO (Liu et al., 2020, J. Phys.: Condens. Matter 32, 015502). In our tests it is 0.7 eV too wide in TiO₂, whose shell is empty, and in LiCoO₂, whose cobalt has no moment, it is 6.5 eV where HSE06 gives 4.2.", "With r²SCAN, VASP also relaxed the states that are stable or nearly so in a larger supercell, of 192 atoms whose images lie 13.1 Å apart, and corrected them likewise. That changed their energies by +0.36 eV at +3, +0.23 eV at +2, +0.08 eV at +1, 0.00 eV at 0 and +0.01 eV at −1. DD-RSH-CAM wasn't run in that cell, and its energies at those charges are given the same changes.", "As the Fermi level rises through the gap, the defect's charge goes from +3 to −1. (+3/−1) lies 1.22 eV above the valence-band top and 2.16 eV below the conduction-band bottom. It takes more than one electron at once (negative U), and there the charge +2 lies 0.20 eV higher, +1 lies 0.22 eV higher and 0 lies 0.11 eV higher.", "Counting from the valence-band top, the study from r²SCAN's energies, in HSE06's gap of 3.1 eV, has (+3/−1) at 1.00 eV. That puts (+3/−1) 2.12 eV below HSE06's conduction-band bottom.", "At a charge of −1, it has 3 Ta at 1.94 to 2.11 Å, where O had 3 Ta at 2.01 to 2.15 Å. At a charge of +3, it has 1 N at 1.23 Å and 1 Ta at 2.12 Å, where O had 3 Ta at 2.01 to 2.15 Å (of which 2 Ta are now 2.21 to 2.60 Å away), and lies 0.6 Å off the site, and one N atom has moved 1.2 Å towards the defect's site.", "At a charge of +1 it can rearrange, but the best such structure that was found misses being stable by 0.22 eV where it comes nearest: it has 1 N at 1.50 Å and 2 Ta at 2.17 Å, where O had 3 Ta at 2.01 to 2.15 Å (of which 1 Ta is now 2.23 Å away), and lies 0.7 Å off the site, and one N atom has moved 0.9 Å towards the defect's site.", "The defect's own relaxation in DD-RSH-CAM gained 0.06 eV at +3, 0.05 eV at +2, 0.02 eV at +1, 0.04 eV at 0 and 0.01 eV at −1.", "The following capture's numbers are only for information, and aren't settled, since one of its two states isn't counted as stable. At a charge of 0 the defect can capture an electron from the conduction-band bottom, which frees 2.27 eV. The atoms then move, by 2.3 amu^½ Å in mass-weighted distance, and give 0.77 eV to phonons, so the emission peaks at 1.50 eV. Of that relaxation, 0.18 eV is the correction for the cell's size, mostly for the ions' polarisation beyond it. The motion and its forces are only those within the cell. By the forces that set off that motion, the phonons' mean energy is 52 meV, and so the Huang–Rhys factor is 15. That makes the band 0.47 eV wide at half its height in the cold, and 0.54 eV at 300 K. The two states' parabolas cross 0.74 eV up, which is the classical barrier to capture without light. Any error in DD-RSH-CAM's gap passes into these energies. This capture is at the level (0/−1), 1.12 eV above the valence-band top and 2.27 eV below the conduction-band bottom. That isn't among the levels above, since the state at a charge of 0 misses being stable by 0.11 eV where it comes nearest. In that state, with one unpaired electron and 63% of the atoms' spin on one N, it has 3 Ta at 2.06 to 2.17 Å, where O had 3 Ta at 2.01 to 2.15 Å.", "No charge more positive than +3 was calculated, though it may reach one, so a level may be missing. Only the nearest neighbours are listed, so longer bonds may be left out.", "The remaining notes are on the crystal's structure and ground state.", "Only estimates put some other structures of this formula higher, so one may still be lower. They rest partly on a stored DFT result in ABINIT's r²SCAN, shifted by a fit to the scale of our DFT code's r²SCAN, and partly on a structure that a learned potential relaxed, and DFT didn't."]}, "run_times": {"this_property": ["Our DFT code, r²SCAN DFPT permittivity and Born charges with their ground state (12 atoms, 120 k-points, further k-points of its own for the field's response): 28 s on 4 vCPUs (Intel Xeon Platinum 8375C).", "Our DFT code, RPA@r²SCAN dielectric matrix at one q-point with its ground state (12 atoms, 4 k-points, 1,149 empty bands, 150 eV screening cutoff): 13 s on 16 vCPUs (AMD EPYC).", "Our DFT code, DD-RSH-CAM single point (12 atoms, 80 k-points): 51 s on 16 vCPUs (AMD EPYC).", "Our DFT code, DD-RSH-CAM's screened stand-in single point with band energies (12 atoms, 80 k-points, bands at 5 k-points): 69 s on 16 vCPUs (AMD EPYC).", "Our DFT code, r²SCAN single point (12 atoms, 80 k-points): 8 s on 4 vCPUs (AMD EPYC).", "Our DFT code, HSE06 single point with band energies (12 atoms, 80 k-points, bands at 5 k-points): 49 s on 16 vCPUs (AMD EPYC).", "Our DFT code, r²SCAN single point with band energies (12 atoms, 160 k-points, bands at 4 k-points): 14 s on 4 vCPUs (AMD EPYC).", "Our DFT code, r²SCAN DFPT Γ-point phonons, permittivity and Born charges with their ground state (12 atoms, 120 k-points, further k-points of its own for the field's response): 18 s on 16 vCPUs (AMD EPYC).", "pydefect, finite-size charge corrections, 53 runs: 2 to 5 s each on 4 vCPUs, summing to 2.5 min.", "Its runs, timed or not, include those on the perfect crystal, and the semilocal search for the defect's structures."]}}